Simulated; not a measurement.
{"formula": "NbMn2B4", "space_group": "Immm", "property": "magnetocrystalline anisotropy and orbital moments", "method": {"name": "r²SCAN with spin–orbit coupling, in the projected form, by second variation, summed by tetrahedra", "program": "dft", "known_error": "On 20 ferromagnetic metals in our tests, given their measured structures and orders, it had the measured easy direction for 16 and the anisotropy constant within a factor of two for 10, but another order can reverse its sign. r²SCAN has no unique form for spins that can tilt. On 60 random magnets with small cells, in the DFT code but with smearing, older PAW data and coarser k-meshes, the spin–orbit part in its multicollinear form, which we trust less, differed from the projected form's by a median of 21%, and had the other sign for 6. In the projected form, second variation came within 10% of self-consistent runs for 56 of the 58 of those that had both."}, "notes": ["The anisotropy field is 2K/M, the magnetic hardness is √(K/μ₀M²), and the bound on the energy product is for a coercivity as large as that field.", "The anisotropy is for 0 K, and includes the dipolar energy. We haven't tested the orbital moments against measurements.", "An element's sites are numbered as they come in the structure.", "The remaining notes are on the crystal's structure and ground state.", "r²SCAN can give a metal moments that are too large, or that the real one lacks, and can choose the wrong order."], "values": {"anisotropy_constant_MJ_per_m3": 0.66, "anisotropy_energy_meV_per_magnetic_atom": 0.13, "easy_axis": "a", "hard_axis": "c", "direction_is_clear_of_the_k_point_error": true, "anisotropy_field_T": 1.9, "magnetic_hardness_parameter": 1.05, "bound_on_the_energy_product_kJ_per_m3": 151, "spin_magnetisation_T": 0.87, "orbital_moments_μB": {"spins along a": {"Nb": -0.011, "Mn": 0.022}, "spins along b": {"Nb": -0.01, "Mn": 0.026}}}, "structure": {"cell": {"a": 3.027, "b": 3.166, "c": 12.95}, "sites": [["Nb", "2a", 0, 0, 0], ["Mn", "4j", 0.5, 0, 0.1877], ["B", "4i", 0, 0, 0.4285], ["B", "4j", 0.5, 0, 0.3548]], "relaxed_in": "r²SCAN", "starting_structure": "a calculated one, made by putting other elements into a structure from the Materials Project or the Crystallography Open Database and relaxing it with the learned potential PET-OMat"}, "ground_state": {"method": "r²SCAN", "program": "dft", "energy_above_hull_meV_per_atom": 0, "magnetic_order": "ferromagnetic"}, "notes_on_the_results": {"notes": ["Spin–orbit coupling is added to the collinear state by second variation. In r²SCAN the spin moments within atomic spheres are Mn 2.37, B2 −0.08 μB.", "The easiest direction is a. Spins along b cost 0.128 meV per magnetic atom more, and along c, the hardest, 0.146. The barrier between the first two is K = 0.66 MJ/m³, to within about 0.01 from the k-points and how they are summed.", "In meV per magnetic atom, the energy along b less that along a is made of +0.128 from spin–orbit coupling in second variation with smearing, −0.001 from removing the smearing and +0.001 from the dipolar fields between the atoms (without a sample's shape). Half the change in each element's spin–orbit energy is Nb +0.002, Mn +0.123, B +0.000. That splits what two elements cause together equally between them, and would add up to the first part if second order were exact.", "Orbital moments are means over a site's atoms, projected on orthogonalised (Löwdin) atomic orbitals, in second variation, and positive where parallel to the atom's spin.", "The dipolar part is summed over the spin density of the run without spin–orbit coupling. It leaves out each atom's field on itself, taking an atom to be all the points that lie nearest to it. With touching spheres as the atoms, it would be +0.003 meV per magnetic atom, in place of +0.001.", "In its projected form, r²SCAN sees the spin density only along the direction that is being tested, so a tilt of the spins away from that direction has no exchange field.", "The finest k-mesh has 4,608 points. The directions' energies are summed on it by tetrahedra, which have no smearing but converge more slowly with the k-mesh. The density, the spin and orbital moments and the elements' shares have a Gaussian smearing of 0.1 eV. The PAW data and the cutoff, of 528 eV, are the defaults of the DFT code."]}, "run_times": {"this_property": ["r²SCAN single point (7 atoms, 576 k-points, spin-polarised): 12 s on 4 vCPUs (Intel Xeon).", "NumPy and SciPy, dipolar sum over the spin density: 3 s on 4 vCPUs (Intel Xeon).", "r²SCAN single point with force-theorem magnetic anisotropy, continued from the converged state (7 atoms, 576 k-points, 4,608-point k-mesh for the non-self-consistent bands, spin-polarised): 2.0 min on 4 vCPUs (Intel Xeon).", "Together these used 9.1 vCPU-minutes."]}}